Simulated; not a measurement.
{"formula": "RbY2InS4", "space_group": "P-6m2", "property": "band gap", "method": {"name": "HSE06, without phonons or spin–orbit coupling, but for the values that name the coupling", "program": "dft", "known_error": "In our tests on 150 semiconductors to which it gave 1 to 4 eV, HSE06 missed the measured gap by 0.3 eV on average, and was up to about 1 eV too narrow in ionic ones."}, "structure": {"cell": {"a": 3.997, "c": 15.086}, "sites": [["Rb", "1a", 0, 0, 0], ["Y", "2h", "1/3", "2/3", 0.2541], ["In", "1f", "2/3", "1/3", 0.5], ["S", "2g", 0, 0, 0.3534], ["S", "2i", "2/3", "1/3", 0.1549]], "relaxed_in": "r²SCAN+rVV10", "starting_structure": "a calculated one from the Open Quantum Materials Database"}, "values": {"band_gap_eV": 2.36, "gap_type": "indirect", "valence_top_at": "A", "conduction_bottom_at": "H", "least_direct_gap_eV": 3.04, "least_direct_gap_at": "L", "band_gap_with_spin_orbit_eV": 2.34}, "ground_state": {"method": "r²SCAN+rVV10", "program": "dft", "energy_above_hull_meV_per_atom": 34, "band_gap_eV": 1.89, "magnetic_order": "none"}, "notes_on_the_results": {"notes": ["The gap with spin–orbit coupling is HSE06's, less the 0.02 eV that the coupling takes from the gap in r²SCAN on this structure."]}, "run_times": {"this_property": ["HSE06 single point with band energies (8 atoms, 72 k-points, bands at 2 k-points): 42 s on 16 vCPUs (Intel Xeon).", "r²SCAN single point, 2 runs (8 atoms): 17 s (72 k-points) and 19 s (300 k-points) on 4 vCPUs (Intel Xeon).", "r²SCAN single point with band energies, 2 runs (8 atoms, 72 k-points): 19 s (bands at 57 k-points) and 23 s (bands at 50 k-points) on 4 vCPUs (Intel Xeon).", "r²SCAN+SOC single point with band energies (8 atoms, 72 k-points, with a search for the band edges over many further k-points): 22 s on 16 vCPUs (Intel Xeon).", "Together these used 22 vCPU-minutes.", "Of these, the runs added for a study of the band edges with spin–orbit coupling (methods run: r²SCAN, r²SCAN+SOC) used 11 vCPU-minutes.", "A calculation may also rest on runs that weren't added for it."]}}